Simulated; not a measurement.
{"formula": "RbK2CoO4", "space_group": "I-42m", "property": "altermagnetism and spin splitting", "method": {"name": "r²SCAN+U (U = 2.3 eV on Co)", "program": "dft", "known_error": "Its classing of a given order agreed with a second analysis for all 137 antiferromagnets in our tests, so it is as sure as the calculated order and structure."}, "notes": ["In the calculated order, spins are opposed in half of the Co–Co pairs at 5.80 Å and in all at 6.37 Å. The real crystal's pattern can be another.", "The remaining notes are on the crystal's structure and ground state.", "In our tests on oxides, the gap in r²SCAN with a U missed measured ones by 0.5 eV on average, and was about as often too wide as too narrow.", "r²SCAN+U can choose the wrong magnetic order, or give one to a crystal that really has none."], "values": {"is_altermagnet": false, "largest_spin_moment_within_a_sphere_μB": 2.37}, "structure": {"cell": {"a": 6.367, "c": 7.318}, "sites": [["Rb", "2a", 0, 0, 0], ["K", "4d", 0, 0.5, 0.25], ["Co", "2b", 0, 0, 0.5], ["O", "8i", 0.1725, 0.1725, 0.3949]], "relaxed_in": "r²SCAN+U (U = 2.3 eV on Co)", "starting_structure": "a calculated one from the Alexandria database"}, "ground_state": {"method": "r²SCAN+U", "program": "dft", "energy_above_hull_meV_per_atom": 88, "magnetic_order": "antiferromagnetic"}, "notes_on_the_results": {"notes": ["It isn't an altermagnet, since a translation takes one spin's atoms to the other's, which makes the two spins' bands the same at every k-point. None of the orders that were searched is one."]}}